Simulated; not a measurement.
{"formula": "SrMnGe3", "space_group": "P6_3/mmc", "property": "magnetocrystalline anisotropy and orbital moments", "method": {"name": "r²SCAN with spin–orbit coupling, in the projected form, by second variation, summed by tetrahedra", "program": "dft", "known_error": "On 20 ferromagnetic metals in our tests, given their measured structures and orders, it had the measured easy direction for 16 and the anisotropy constant within a factor of two for 10, but another order can reverse its sign. r²SCAN has no unique form for spins that can tilt. On 60 random magnets with small cells, in the DFT code but with smearing, older PAW data and coarser k-meshes, the spin–orbit part in its multicollinear form, which we trust less, differed from the projected form's by a median of 21%, and had the other sign for 6. In the projected form, second variation came within 10% of self-consistent runs for 56 of the 58 of those that had both."}, "notes": ["The anisotropy field is 2K/M, the magnetic hardness is √(K/μ₀M²), and the bound on the energy product is for a coercivity as large as that field.", "The anisotropy is for 0 K, and includes the dipolar energy. We haven't tested the orbital moments against measurements.", "The remaining notes are on the crystal's structure and ground state.", "r²SCAN can give a metal moments that are too large, or that the real one lacks, and can choose the wrong order."], "structure": {"cell": {"a": 6.211, "c": 5.935}, "sites": [["Sr", "2c", "1/3", "2/3", 0.25], ["Mn", "2a", 0, 0, 0], ["Ge", "6h", 0.8055, 0.611, 0.25]], "relaxed_in": "r²SCAN", "starting_structure": "a calculated one from the Alexandria database"}, "values": {"anisotropy_constant_MJ_per_m3": 0.15, "anisotropy_energy_meV_per_magnetic_atom": 0.092, "easy_axis": "c", "direction_is_clear_of_the_k_point_error": true, "anisotropy_field_T": 1.2, "magnetic_hardness_parameter": 1.41, "bound_on_the_energy_product_kJ_per_m3": 19, "spin_magnetisation_T": 0.31, "orbital_moments_μB": {"spins along c": {"Mn": 0.016}, "spins along a": {"Mn": 0.023}}}, "ground_state": {"method": "r²SCAN", "program": "dft", "energy_above_hull_meV_per_atom": 93, "magnetic_order": "ferromagnetic"}, "notes_on_the_results": {"notes": ["Spin–orbit coupling is added to the collinear state by second variation. In r²SCAN the spin moments within atomic spheres are Sr −0.03, Mn 3.11, Ge −0.09 μB.", "The easy axis is c. Spins at right angles to it, along a, cost 0.092 meV per magnetic atom more, so K = 0.149 MJ/m³, to within about 0.005 from the k-points and how they are summed.", "In meV per magnetic atom, the energy along a less that along c is made of +0.038 from spin–orbit coupling in second variation with smearing, −0.003 from removing the smearing and +0.058 from the dipolar fields between the atoms (without a sample's shape). Half the change in each element's spin–orbit energy is Sr +0.017, Mn −0.037, Ge +0.058. That splits what two elements cause together equally between them, and would add up to the first part if second order were exact.", "Orbital moments are means over a site's atoms, projected on orthogonalised (Löwdin) atomic orbitals, in second variation, and positive where parallel to the atom's spin.", "The dipolar part is summed over the spin density of the run without spin–orbit coupling. It leaves out each atom's field on itself, taking an atom to be all the points that lie nearest to it. With touching spheres as the atoms, it would be +0.056 meV per magnetic atom, in place of +0.058.", "In its projected form, r²SCAN sees the spin density only along the direction that is being tested, so a tilt of the spins away from that direction has no exchange field.", "The finest k-mesh has 2,016 points. The directions' energies are summed on it by tetrahedra, which have no smearing but converge more slowly with the k-mesh. The density, the spin and orbital moments and the elements' shares have a Gaussian smearing of 0.1 eV. The PAW data and the cutoff, of 528 eV, are the defaults of the DFT code."]}, "run_times": {"this_property": ["r²SCAN single point (10 atoms, 252 k-points, spin-polarised): 16 s on 4 vCPUs (Intel Xeon).", "NumPy and SciPy, dipolar sum over the spin density: 5 s on 4 vCPUs (Intel Xeon).", "r²SCAN single point with force-theorem magnetic anisotropy, continued from the converged state (10 atoms, 252 k-points, 2,016-point k-mesh for the non-self-consistent bands, spin-polarised): 2.1 min on 4 vCPUs (Intel Xeon).", "Together these used 9.9 vCPU-minutes."]}}